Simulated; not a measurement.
{"formula": "SrY2Te4", "space_group": "Cmcm", "property": "relaxed structure and formation energy", "method": {"name": "r²SCAN+rVV10", "program": "dft"}, "notes": ["A learned potential took the relaxation's first steps, and DFT finished it. No distortion of lower symmetry was looked for, except any that an order of spins or orbitals brings, so the crystal may be unstable against one.", "The values with spin–orbit coupling rest on a further run, with no atom moved. All the others leave it out.", "The hull is built from a list of measured and predicted phases of these elements, in the same method. Most of those were relaxed by a learned potential and then loosely by DFT, which in a few left the potential's cell as it was.", "In our tests the cohesive energies of 22 transition metals missed by 0.4 eV per atom on average, and a compound carries its elements' errors in proportion.", "A label such as Te1 counts that element's sites, in the structure's order.", "The formation energy is relative to fcc Sr (ferromagnetic in r²SCAN+rVV10, unlike the real metal; the moments lower that metal by about 8 meV per Sr atom), hcp Y (ferromagnetic in r²SCAN+rVV10, unlike the real metal; the moments lower that metal by about 40 meV per Y atom) and trigonal Te.", "Without spin–orbit coupling, a narrow gap in r²SCAN+rVV10 of a compound of Sb, Te, Hg or Tl can be too wide as well as too narrow.", "With spin–orbit coupling a gap in r²SCAN+rVV10 is usually too narrow, so it needn't be nearer the real one than the gap without."], "values": {"formation_energy_eV_per_atom": -1.776, "energy_above_hull_meV_per_atom": 13, "cohesive_energy_eV_per_atom": 4.73, "band_gap_eV": 0.75, "gap_is_direct": false, "least_direct_gap_eV": 1.21, "density_g_per_cm3": 5.39, "volume_Å3_per_atom": 34.17, "magnetic_order": "none", "formation_energy_with_spin_orbit_eV_per_atom": -1.767, "band_gap_with_spin_orbit_eV": 0.54, "least_direct_gap_with_spin_orbit_eV": 1.06, "dimensions_of_bonding": 3, "is_polar": false, "nearest_neighbours_Å": {"Y–Te": 2.99, "Sr–Te": 3.25}, "neighbours": {"Sr": "8 Te (2 at 3.25, 4 at 3.41 and 2 at 4.11 Å) [1 more Te at 4.80 Å]", "Y": "6 Te at 2.99 to 3.11 Å [YTe₆ octahedron, angles 86 to 93°]", "Te1": "4 Y at 3.11 Å and 2 Sr at 4.11 Å", "Te2": "2 Y at 2.99 Å and 2 Sr at 3.25 Å", "Te3": "3 Y (2 at 3.06 and 1 at 3.09 Å) and 2 Sr at 3.41 Å"}, "lowest_mixture_of_other_formulas": [{"formula": "Y2Te3", "space_group": "Fddd", "share_of_atoms": 0.714, "formation_energy_eV_per_atom": -1.685, "structure_is_from": "the Materials Project"}, {"formula": "SrTe", "space_group": "Fm-3m", "share_of_atoms": 0.286, "formation_energy_eV_per_atom": -2.04, "structure_is_from": "the Materials Project"}], "energy_above_that_mixture_meV_per_atom": 11}, "structure": {"cell": {"a": 4.398, "b": 14.395, "c": 15.114}, "sites": [["Sr", "4c", 0, 0.1129, 0.25], ["Y", "8f", 0, 0.3653, 0.0678], ["Te", "4a", 0, 0, 0], ["Te", "4c", 0, 0.4463, 0.25], ["Te", "8f", 0, 0.2728, 0.6168]], "relaxed_in": "r²SCAN+rVV10", "before_relaxation": {"source": "a calculated one from the Alexandria database", "space_group": "Cmcm", "cell": {"a": 4.424, "b": 14.482, "c": 15.249}, "sites": [["Sr", "4c", 0, 0.1125, 0.25], ["Y", "8f", 0, 0.3654, 0.0679], ["Te", "4a", 0, 0, 0], ["Te", "4c", 0, 0.4461, 0.25], ["Te", "8f", 0, 0.2726, 0.6164]]}}, "notes_on_the_results": {"notes": ["Through its 8 Te, Sr shares faces with 2 Sr, edges with 10 Y, and corners with 2 Sr and 4 Y. Through its 6 Te, Y shares edges with 5 Sr and 5 Y, and corners with 2 Sr and 3 Y (Y–Te–Y 134 to 180°).", "The crystal lies 13 meV per atom above another structure of this formula, one built by analogy with a form of BaY₂Te₄, in space group Pnma. That structure has a formation energy of −1.789 eV per atom and 34.1 Å³ per atom, and is listed with 28 atoms in its primitive cell. On its own mesh of k-points, that structure's gap is 1.1 eV in r²SCAN+rVV10.", "No moments survive from a start with parallel spins.", "The band gap is indirect, from Γ to the zone-boundary point k = (0, 1, 0). The least direct gap lies at a point near k = (0, 0.85, 0). Here k is in the reciprocal axes of the conventional cell."], "on_the_method": {"known_error": "On compounds with a large volume per atom in our tests, it missed measured formation enthalpies by 0.06 eV per atom and volumes by 1.7% on average. Its competing phases and elements may have used any of our builds. Put on one zero, their energies agreed within 0.13 meV per atom in nine of ten, but about one magnetic run in fifty ended in another state."}}, "run_times": {"relaxation_and_ground_state": ["The learned potential PET-MAD, first guess at the structure, which DFT may not use (14 atoms): 8 s on 4 vCPUs (AMD EPYC).", "r²SCAN+rVV10 single point, 3 runs (14 atoms): from 16 s (24 k-points) to 29 s (24 k-points, spin-polarised) on 4 vCPUs (Intel Xeon), summing to 73 s.", "r²SCAN+rVV10 single point (14 atoms, 96 k-points): 19 s on 16 vCPUs (Intel Xeon).", "r²SCAN+rVV10 relaxation (14 atoms, 48 k-points, 6 steps): 7 s on 16 vCPUs (AMD EPYC).", "r²SCAN+rVV10 single point with band energies, 3 runs (14 atoms, 48 k-points): from 5 s (bands at 12 k-points) to 24 s (bands at 70 k-points) on 16 vCPUs, summing to 35 s.", "r²SCAN+rVV10 single point with band energies (14 atoms, 48 k-points, bands at 6 k-points): 25 s on 4 vCPUs (Intel Xeon).", "r²SCAN+rVV10+SOC single point with band energies, 2 runs (14 atoms, 24 k-points): 32 s (with a search for the band edges over many further k-points) and 36 s (bands at 9 k-points) on 16 vCPUs (Intel Xeon).", "Together these used 41 vCPU-minutes."]}}